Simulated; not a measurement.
{"formula": "Cd2Mn3O8", "space_group": "C2/m", "property": "a calculation that gave no result", "of": {"calculation": "magnetocrystalline anisotropy", "settings": {"functional": "r2SCAN", "self-consistent": false}}, "method": {"name": "magnetocrystalline anisotropy, for the crystal as relaxed in r²SCAN+U (U = 1.7 eV on Mn)", "program": "dft"}, "notes": ["The remaining notes are on the crystal's structure and ground state.", "In our tests on oxides, the gap in r²SCAN with a U missed measured ones by 0.5 eV on average, and was about as often too wide as too narrow.", "r²SCAN+U can choose the wrong magnetic order, or give one to a crystal that really has none."], "caution": "The crystal's structure or ground state is in some doubt; see the notes after the results.", "structure": {"cell": {"a": 10.789, "b": 5.817, "c": 4.944, "beta": 109.08}, "sites": [["Cd", "4i", 0.2789, 0, 0.8394], ["Mn", "2a", 0, 0, 0], ["Mn", "4h", 0, 0.2585, 0.5], ["O", "4i", 0.0973, 0, 0.4013], ["O", "4i", 0.3966, 0, 0.5483], ["O", "8j", 0.1027, 0.2225, 0.8891]], "relaxed_in": "r²SCAN+U (U = 1.7 eV on Mn)", "starting_structure": "a measured one from the Crystallography Open Database"}, "ground_state": {"method": "r²SCAN+U", "program": "dft", "energy_above_hull_meV_per_atom": 0, "magnetic_order": "ferromagnetic", "kind_of_order_is_decided_in_this_method": false}, "notes_on_the_results": {"notes": ["The anisotropy is not settled, since spin–orbit coupling cants the spins or mixes the levels too strongly for second variation to hold. Second variation gives K = 0.0388 MJ/m³, which isn't given as a value. Spin–orbit coupling is added to the collinear state by second variation. In r²SCAN the spin moments within atomic spheres are Mn1 2.56, Mn2 2.49, O2 0.05 μB. This calculation leaves out the U, so its moments and gap differ from the ground state's. The net spin moment gives μ₀M = 0.72 T. Without spin–orbit coupling, and on a rough k-mesh, the gap is about 1.8 eV. The finest k-mesh has 512 points, with 89 empty bands and a smearing of 0.05 eV.", "The remaining notes are on the crystal's structure and ground state.", "The magnetic order is undecided, since the lowest states are too close to rank with confidence.", "The gap depends on the order: in r²SCAN+U and on the same k-points, another state, with opposed spins and no net moment, has a gap that is 0.27 eV wider."]}, "run_times": {"this_calculation": ["r²SCAN single point with force-theorem magnetic anisotropy (13 atoms, 64 k-points, spin-polarised): 47 s on 4 vCPUs (AMD EPYC).", "r²SCAN single point with force-theorem magnetic anisotropy (13 atoms, 64 k-points, 512-point k-mesh for the non-self-consistent bands, spin-polarised): 43 s on 16 vCPUs (AMD EPYC).", "pymatgen, Ewald sums of magnetic dipoles: 2 s on 4 vCPUs (AMD EPYC).", "Together these used 15 vCPU-minutes."]}}